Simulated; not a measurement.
{"formula": "Rb2ZnSnTe4", "space_group": "I-42m", "property": "Mössbauer parameters", "of": {"nucleus": "119Sn"}, "method": {"name": "r²SCAN+rVV10", "program": "dft", "known_error": "In our tests its isomer shifts missed 27 measured ones by 0.12 mm/s on average, and its splittings were typically a quarter off, and too large for tin(II)."}, "notes": ["The parameters are for atoms at rest. Velocities are for the γ ray of 23.87 keV. The splitting has the sign of eQVzz, for the excited level's tabulated quadrupole moment Q of −132 mb (Stone, IAEA, INDC(NDS)-0833, 2021).", "The isomer shift is against CaSnO₃ or SnO₂, from the density at the nucleus by a straight line that is fitted to the measured shifts of 27 sites. How well it ranks similar crystals hasn't been tested.", "Spin–orbit coupling is left out, which can move the gradients at and beside Sn and Te. In our tests it moved some heavy elements' by next to nothing, and Bi's in Bi₂Se₃ by over half.", "The remaining notes are on the crystal's structure and ground state.", "Without spin–orbit coupling, a narrow gap in r²SCAN+rVV10 of a compound of Sb, Te, Hg or Tl can be too wide as well as too narrow.", "With spin–orbit coupling a gap in r²SCAN+rVV10 is usually too narrow, so it needn't be nearer the real one than the gap without."], "values": {"sites": {"Sn": {"isomer_shift_mm_per_s": 1.82, "quadrupole_splitting_mm_per_s": 0.18, "Vzz_1e21_V_per_m2": -2.12, "asymmetry": 0, "Vzz_axis": "along c"}}}, "structure": {"cell": {"a": 8.793, "c": 7.169}, "sites": [["Rb", "4c", 0, 0.5, 0], ["Zn", "2a", 0, 0, 0], ["Sn", "2b", 0, 0, 0.5], ["Te", "8i", 0.1666, 0.1666, 0.2434]], "relaxed_in": "r²SCAN+rVV10", "starting_structure": "a calculated one, made by putting other elements into a structure from the Materials Project or the Crystallography Open Database and relaxing it with the learned potential PET-OMat"}, "ground_state": {"method": "r²SCAN+rVV10", "program": "dft", "energy_above_hull_meV_per_atom": 0, "magnetic_order": "none"}, "notes_on_the_results": {"notes": ["By Löwdin's projections, Sn's valence shell holds 1.37 s and 2.28 p electrons, of which the p orbital along the axis of Vzz holds 0.76 electrons, and the two across it 0.76 each on average. These counts move charge from anions to cations, so they compare only between sites with like neighbours, and to about 0.03 electron. In our tests an imbalance of under 0.2 electron followed the gradient poorly. In a few test crystals an s electron was worth about +3.6 mm/s of shift, and a p electron −0.4."]}, "run_times": {"this_property": ["r²SCAN+rVV10 single point with electric field gradients (8 atoms, 192 k-points): 42 s on 4 vCPUs (Intel Xeon).", "r²SCAN+rVV10 single point (8 atoms, 192 k-points): 52 s on 4 vCPUs (Intel Xeon).", "Together these used 6.3 vCPU-minutes."]}}